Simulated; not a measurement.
{"formula": "RaY2NiO5", "space_group": "Immm", "property": "band gap", "method": {"name": "HSE06, without phonons or spin–orbit coupling, but for the values that name the coupling", "program": "dft", "known_error": "In our tests on 44 magnetic insulators of 3d metals, HSE06 missed the measured gap, mostly an edge of absorption, by 0.7 eV on average, and was usually too wide."}, "notes": ["Whether the gap is direct is judged in the zone of the magnetic cell, which is twice as large as the crystal's primitive cell and folds its bands.", "Excitations within a partly filled d shell can absorb light far below this gap.", "That is with the moments along c, and is only an estimate, since a magnet's band edges may be other states in the two methods.", "The remaining notes are on the crystal's structure and ground state.", "Nearly all the compounds of Ra from which the hull is built are copies of like elements' compounds, so a missing competing phase is likelier than usual.", "r²SCAN+U can choose the wrong magnetic order, or give one to a crystal that really has none."], "structure": {"cell": {"a": 3.798, "b": 5.823, "c": 11.377}, "sites": [["Ra", "2a", 0, 0, 0], ["Y", "4j", 0.5, 0, 0.2966], ["Ni", "2c", 0.5, 0.5, 0], ["O", "2d", 0.5, 0, 0.5], ["O", "8l", 0, 0.2372, 0.3491]], "relaxed_in": "r²SCAN+U (U = 2.4 eV on Ni)", "starting_structure": "a guess, made by putting other elements into another crystal's structure, with its cell estimated from like compounds, by learned potentials and a fit to DFT's volumes"}, "values": {"band_gap_eV": 3.95, "gap_type": "indirect", "least_direct_gap_eV": 4.14, "band_gap_with_spin_orbit_eV": 3.96, "sizes_of_the_largest_moments_within_atomic_spheres_μB": {"Ni": 1.63}}, "ground_state": {"method": "r²SCAN+U", "program": "dft", "energy_above_hull_meV_per_atom": 0, "band_gap_eV": 3.05, "band_gap_with_spin_orbit_eV": 3.06, "magnetic_order": "antiferromagnetic"}, "notes_on_the_results": {"notes": ["The gap with spin–orbit coupling is HSE06's, plus the 0.01 eV that the coupling adds to the gap in r²SCAN+U on this structure."]}, "run_times": {"this_property": ["HSE06 single point with band energies (18 atoms, 30 k-points, bands at 5 k-points, spin-polarised): 48 s on 32 vCPUs (Intel Xeon)."]}}